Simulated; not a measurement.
{"material": "amorphous Dy₀.₇La₀.₃O₁.₅ on 4H-SiC", "family": "amorphous insulators on GaN and silicon carbide", "design": {"channel": "4H-SiC", "host": "Dy", "guest": "La", "share": 0.3, "nitrogen": 0}, "what": "one cell of amorphous Dy₀.₇La₀.₃O₁.₅", "formula": "Dy28La12O60", "method": "Quenched from the melt with the learned potential PET-MAD, which also gave the vibrations, and relaxed with its cell in r²SCAN (our DFT code). The gap with vibrations is from one snapshot, so its difference from the gap at rest is noisy. A gap is at Γ. It passes over one filled level for every 20 anions, and up to as many empty ones that are spread over fewer than ten atoms. The optical permittivity is from r²SCAN in VASP.", "check_against_measurements": {"summary": "Barriers for holes were compared with 18 photoemission values from three groups, mostly of simple oxides on GaN. A change of insulator within one group's values was 0.63 eV off, against 1.03 eV for predicting no change, but among the metal oxides alone it was hardly better than predicting no change. Barriers for electrons failed the same check (1.6 eV off, no better than no change), and oxynitrides, the interface's own dipole and the other properties are unchecked.", "properties": {"barrier for holes": {"bar": "missed, with an error in a change of 0.63 eV, where 0.5 was allowed and predicting no change gives 1.03", "least_change_taken_as_resolved": "0.65 eV"}}, "failed": {"barrier for electrons": "an error in a change of 1.63 eV, against a bar of 0.50 and 1.60 for predicting no change"}}, "known_limit": "Against 12 measured cases on GaN and SiC, ten of this method's conduction edges were within about 0.8 eV, as often high as low. MgO's was about 3 eV too low, and that of an oxide of Al and Ti 1.5 eV too high. So a change in the barrier for electrons between insulators was no better than predicting none. Where our DFT code holds a lanthanide's 4f shell in the core, it uses pslibrary's PAW files with an added f projector. That projector was set by agreement with VASP, so a repeat in VASP isn't wholly independent.", "caveats": ["The learned potential treated Dy as Y. DFT has Dy with its 4f shell in the core, so the edges leave out any 4f levels.", "By our own rule, a cell is partly crystallised if its cations' strongest Bragg peak is over half a perfect crystal's. Glassy ones have 0.15 to 0.4 of it, and some lie between.", "The hybrid's gaps of these glasses can miss those of real films by about 2 eV either way. Silica's is 9.9 eV against a measured 8.9 (Afanas'ev and Stesmans, 2000), and MgO's barriers on GaN are 2.3 eV for holes and 0.1 for electrons, against a measured 1.2 and 2.8 (Supardan and colleagues, 2019)."], "quench_ps": 13.8, "partly_crystallised": false, "density_g_cm3": 7.426, "optical_permittivity_zz": 3.918, "gap_ev": {"r2scan": 4.066, "hse06": 5.053, "dielectric_dependent_pbe0": 5.83, "dielectric_dependent_pbe0_with_vibrations": 5.536}, "cations": {"Dy": {"anions_around": 5.893, "median_bond_angstrom": 2.264}, "La": {"anions_around": 6.667, "median_bond_angstrom": 2.479}}, "largest_force_left_ev_angstrom": 0.027, "structure_from_learned_potential": {"lattice_angstrom": [[11.749, 0.0, 0.0], [0.0, 11.749, 0.0], [0.0, 0.0, 11.749]], "sites_fractional": [["La", 0.3718, 0.7336, 0.0023], ["La", 0.8095, 0.5367, 0.7337], ["O", 0.0127, 0.6066, 0.714], ["Dy", 0.6702, 0.8994, 0.7529], ["Dy", 0.8361, 0.3889, 0.9746], ["O", 0.2466, 0.657, 0.422], ["La", 0.8139, 0.2105, 0.7097], ["Dy", 0.9137, 0.7598, 0.6017], ["O", 0.2581, 0.0447, 0.1571], ["O", 0.4402, 0.2715, 0.1135], ["Dy", 0.4948, 0.2501, 0.443], ["O", 0.4589, 0.0879, 0.9479], ["La", 0.0843, 0.2196, 0.9132], ["Dy", 0.144, 0.9169, 0.0921], ["O", 0.5844, 0.0875, 0.4187], ["O", 0.7909, 0.5723, 0.9281], ["O", 0.2036, 0.0846, 0.8077], ["La", 0.3091, 0.4305, 0.9422], ["O", 0.3965, 0.0447, 0.6484], ["O", 0.1992, 0.3362, 0.7826], ["Dy", 0.1891, 0.8006, 0.5339], ["Dy", 0.3448, 0.5021, 0.4622], ["La", 0.6213, 0.6814, 0.4681], ["O", 0.8916, 0.2477, 0.0983], ["O", 0.6452, 0.6304, 0.1281], ["O", 0.6446, 0.3334, 0.561], ["O", 0.0309, 0.0349, 0.0005], ["O", 0.7199, 0.0453, 0.6475], ["Dy", 0.5684, 0.2418, 0.9682], ["O", 0.0637, 0.9392, 0.2617], ["Dy", 0.1437, 0.7104, 0.8101], ["O", 0.7881, 0.9882, 0.2689], ["Dy", 0.7897, 0.4103, 0.467], ["O", 0.0305, 0.7352, 0.4611], ["Dy", 0.0749, 0.567, 0.387], ["Dy", 0.1028, 0.6127, 0.111], ["Dy", 0.1925, 0.0567, 0.3414], ["La", 0.2591, 0.189, 0.6437], ["O", 0.9818, 0.6602, 0.2475], ["Dy", 0.3704, 0.9837, 0.829], ["O", 0.1276, 0.1291, 0.5117], ["O", 0.7666, 0.9272, 0.9145], ["La", 0.4486, 0.0598, 0.1477], ["Dy", 0.4577, 0.6967, 0.7128], ["Dy", 0.8464, 0.7573, 0.9394], ["Dy", 0.0251, 0.2725, 0.4523], ["O", 0.712, 0.3108, 0.8452], ["O", 0.4214, 0.385, 0.3352], ["O", 0.3937, 0.3278, 0.5744], ["O", 0.1885, 0.5922, 0.9459], ["O", 0.5614, 0.8222, 0.6033], ["O", 0.84, 0.8139, 0.1179], ["O", 0.6566, 0.1254, 0.1003], ["O", 0.4188, 0.5382, 0.0783], ["O", 0.4797, 0.3681, 0.8613], ["O", 0.2427, 0.8656, 0.9127], ["O", 0.3603, 0.1558, 0.3429], ["Dy", 0.9192, 0.8295, 0.3151], ["Dy", 0.0686, 0.4325, 0.6917], ["O", 0.9599, 0.1167, 0.7846], ["O", 0.2291, 0.7499, 0.1514], ["Dy", 0.0572, 0.9659, 0.8219], ["O", 0.0651, 0.8458, 0.6796], ["O", 0.8401, 0.8784, 0.4858], ["O", 0.4993, 0.8394, 0.8379], ["O", 0.6668, 0.3815, 0.0758], ["La", 0.8419, 0.0205, 0.072], ["La", 0.5891, 0.5402, 0.947], ["O", 0.1651, 0.4855, 0.2356], ["O", 0.4547, 0.8504, 0.1428], ["O", 0.839, 0.2135, 0.4163], ["O", 0.9552, 0.3657, 0.8343], ["O", 0.2795, 0.7326, 0.6775], ["O", 0.9211, 0.3571, 0.5992], ["O", 0.0237, 0.7951, 0.9318], ["O", 0.799, 0.587, 0.5423], ["O", 0.6191, 0.5617, 0.75], ["O", 0.4703, 0.5615, 0.5778], ["Dy", 0.5268, 0.4107, 0.6832], ["Dy", 0.7623, 0.0414, 0.4537], ["O", 0.1779, 0.3183, 0.0623], ["O", 0.5322, 0.8338, 0.366], ["O", 0.7538, 0.7124, 0.3228], ["O", 0.4681, 0.6118, 0.3401], ["Dy", 0.4737, 0.9562, 0.498], ["O", 0.1219, 0.2323, 0.2956], ["Dy", 0.8131, 0.5763, 0.2088], ["Dy", 0.2943, 0.298, 0.2239], ["La", 0.6488, 0.8245, 0.1988], ["Dy", 0.0317, 0.3519, 0.1835], ["O", 0.6974, 0.4392, 0.3059], ["O", 0.3002, 0.9053, 0.4219], ["O", 0.7932, 0.7538, 0.7494], ["O", 0.4117, 0.5996, 0.8598], ["Dy", 0.5303, 0.4882, 0.2153], ["O", 0.9459, 0.4923, 0.0916], ["O", 0.9439, 0.4241, 0.3439], ["La", 0.7386, 0.2463, 0.2243], ["Dy", 0.361, 0.7615, 0.2995], ["O", 0.1467, 0.4256, 0.5131]]}, "structure_after_r2scan": {"lattice_angstrom": [[11.615, -0.295, -0.172], [-0.295, 11.757, 0.117], [-0.172, 0.117, 11.763]], "sites_fractional": [["La", 0.3813, 0.7488, 0.0008], ["La", 0.8011, 0.5367, 0.7354], ["O", 0.0066, 0.6086, 0.706], ["Dy", 0.6667, 0.9087, 0.7508], ["Dy", 0.8434, 0.3828, 0.9731], ["O", 0.2428, 0.6594, 0.4278], ["La", 0.8028, 0.222, 0.7059], ["Dy", 0.9084, 0.7634, 0.595], ["O", 0.2932, 0.0733, 0.189], ["O", 0.507, 0.2336, 0.2101], ["Dy", 0.4958, 0.2559, 0.4099], ["O", 0.4453, 0.1045, 0.9806], ["La", 0.0784, 0.2233, 0.8968], ["Dy", 0.1752, 0.9471, 0.0993], ["O", 0.5885, 0.0906, 0.3925], ["O", 0.7912, 0.5746, 0.9386], ["O", 0.2023, 0.0924, 0.8006], ["La", 0.3005, 0.4383, 0.9168], ["O", 0.4104, 0.0481, 0.6676], ["O", 0.1909, 0.3438, 0.7639], ["Dy", 0.1906, 0.794, 0.5417], ["Dy", 0.3365, 0.4963, 0.4509], ["La", 0.6116, 0.6896, 0.482], ["O", 0.9125, 0.2493, 0.0847], ["O", 0.5557, 0.6365, 0.0987], ["O", 0.6926, 0.3807, 0.6137], ["O", 0.0465, 0.0379, 0.0005], ["O", 0.7177, 0.0456, 0.6283], ["Dy", 0.5519, 0.2566, 0.9873], ["O", 0.0679, 0.9471, 0.2533], ["Dy", 0.132, 0.7139, 0.8121], ["O", 0.7789, 0.9613, 0.2464], ["Dy", 0.7885, 0.4426, 0.4588], ["O", 0.0275, 0.7444, 0.4543], ["Dy", 0.0732, 0.5743, 0.3778], ["Dy", 0.1042, 0.6378, 0.102], ["Dy", 0.1962, 0.0648, 0.3579], ["La", 0.2759, 0.1909, 0.6274], ["O", 0.9814, 0.6668, 0.2412], ["Dy", 0.3711, 0.002, 0.8428], ["O", 0.1185, 0.1333, 0.5118], ["O", 0.7631, 0.9302, 0.9216], ["La", 0.5046, 0.0442, 0.1804], ["Dy", 0.4546, 0.6994, 0.7212], ["Dy", 0.8369, 0.7627, 0.9351], ["Dy", 0.0206, 0.2697, 0.4384], ["O", 0.6996, 0.3099, 0.8668], ["O", 0.3905, 0.3847, 0.3176], ["O", 0.4088, 0.3383, 0.5531], ["O", 0.2023, 0.6087, 0.9503], ["O", 0.5528, 0.8269, 0.6126], ["O", 0.8156, 0.758, 0.1226], ["O", 0.675, 0.1383, 0.0862], ["O", 0.44, 0.3986, 0.0685], ["O", 0.4648, 0.3583, 0.8406], ["O", 0.2401, 0.8815, 0.9192], ["O", 0.3581, 0.127, 0.4416], ["Dy", 0.9277, 0.8303, 0.3019], ["Dy", 0.0624, 0.4373, 0.6711], ["O", 0.9439, 0.1122, 0.7915], ["O", 0.2348, 0.7725, 0.1547], ["Dy", 0.0571, 0.9683, 0.8234], ["O", 0.0669, 0.8494, 0.6801], ["O", 0.8118, 0.846, 0.457], ["O", 0.4915, 0.8523, 0.8441], ["O", 0.7036, 0.4154, 0.1108], ["La", 0.8456, 0.0385, 0.0662], ["La", 0.5887, 0.5248, 0.9479], ["O", 0.1611, 0.515, 0.2304], ["O", 0.4616, 0.8511, 0.1508], ["O", 0.8523, 0.1796, 0.3964], ["O", 0.9413, 0.3679, 0.8148], ["O", 0.2724, 0.7195, 0.6909], ["O", 0.9212, 0.3521, 0.5747], ["O", 0.0178, 0.7894, 0.9371], ["O", 0.7995, 0.6045, 0.5467], ["O", 0.6125, 0.5769, 0.7527], ["O", 0.4611, 0.5728, 0.5776], ["Dy", 0.5267, 0.4191, 0.6768], ["Dy", 0.754, 0.0223, 0.4381], ["O", 0.1869, 0.32, 0.049], ["O", 0.5325, 0.8463, 0.3764], ["O", 0.7065, 0.605, 0.307], ["O", 0.4609, 0.6146, 0.337], ["Dy", 0.4658, 0.9767, 0.5034], ["O", 0.1443, 0.2415, 0.2916], ["Dy", 0.8275, 0.5729, 0.1693], ["Dy", 0.3179, 0.2735, 0.1827], ["La", 0.6402, 0.7835, 0.2109], ["Dy", 0.0539, 0.3613, 0.1746], ["O", 0.6449, 0.3728, 0.357], ["O", 0.2974, 0.9003, 0.4295], ["O", 0.7924, 0.7717, 0.7451], ["O", 0.4218, 0.6034, 0.8797], ["Dy", 0.539, 0.4834, 0.2304], ["O", 0.9683, 0.4955, 0.0733], ["O", 0.9276, 0.4205, 0.3224], ["La", 0.743, 0.2528, 0.2365], ["Dy", 0.3565, 0.7667, 0.3083], ["O", 0.1423, 0.4326, 0.4993]]}, "run_times": ["r²SCAN and HSE06 on the channel's crystal in our DFT code (8 atoms): 8 s on 16 vCPUs (Intel Xeon).", "melt, quench and vibrations of the glass with PET-MAD, 6 runs (100 atoms): 828 to 2,396 s each on 4 vCPUs (AMD EPYC, Intel Xeon).", "r²SCAN relaxation of the glass in our DFT code, 6 runs (100 atoms): 415 to 586 s each on 16 vCPUs (AMD EPYC, Intel Xeon).", "levels of the glass in our DFT code, once with HSE06 and twice with dielectric-dependent PBE0, 6 runs (100 atoms): 268 to 704 s each on 16 vCPUs (AMD EPYC, Intel Xeon).", "melt and quench of the insulator on the channel with PET-MAD, 10 runs (270 atoms): 791 to 1,910 s each on 16 vCPUs (AMD EPYC, Intel Xeon).", "r²SCAN relaxation of the stack in our DFT code, 10 runs (366 atoms): 298 to 486 s each on 16 vCPUs (AMD EPYC, Intel Xeon)."]}